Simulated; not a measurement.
{"title": "A matched pair for the selective deposition of Mo: MoCl₅, with OctPO₃H₂ as the inhibitor, on Mo(110) and on SiO₂", "precursor": "MoCl₅ [molybdenum pentachloride]", "inhibitor": "OctPO₃H₂ [octylphosphonic acid]", "co-reactant": "H₂ [hydrogen]", "series": ["Selective deposition: MoCl₅ [molybdenum pentachloride], after each inhibitor, on two surfaces. The first is bare Mo(110), and the second is amorphous SiO₂ with 4.1 OH per nm²"], "method": "Plane-wave PAW DFT, on periodic slabs. Learned potentials quenched any glass and proposed the poses and paths, and r²SCAN+rVV10 refined the lowest, so it gives the structures, bond lengths and charges. The other functionals' energies are single points on those structures, with hybrids only where the slab has a gap. A lower pose or path may exist, and only a few sorts of first reaction were searched. On a layer those were up to three sorts at what is left of the surface, and one attack on the inhibitor.", "known_errors": "Such calculations failed our test of whether they predict a measured selectivity. A kinetic rule, which we fixed beforehand, turned their energies into a call of growth on one surface, on the other, or with no selectivity. It was right for 22 of 50 published cases (44%), where always saying “no selectivity” is right for 25. Of the 25 selective cases it got 6 and had 3 backwards, and it called 9 of the other 25 selective. Where all the functionals agreed it was right for 19 of 38. On 24 further cases it got 11, as does that same guess. This tests the slabs, the energies and that rule together, and says nothing of any one energy's accuracy. The simpler comparisons of rates that are given here weren't tested themselves, and neither they nor the methods' agreement should be read as a forecast of whether or where a film grows. Each surface is one small, ideal patch, which is taken to stay as it is. A rate is that of the most reactive site that was found, however scarce, so a face with few such sites can seem as reactive as one with many. Steps, grain boundaries, dirt, later reactions, the precursor's decomposition in the gas and the growth of nuclei are left out, so a ratio of first steps' rates isn't a film's selectivity. This method's transition states missed our check against measurements: r²SCAN+rVV10 put 18 of 19, mostly of small molecules on silicon and metals, lower against the gas than experiments do, and was off by 0.38 eV on average (76% of their mean size, or 3.7 decades in a rate at 250 °C), and rev-vdW-DF2 by 0.30 eV (59%). A second check judged r²SCAN+rVV10's mean errors by pass marks that we fixed beforehand. Its measurements are mostly of small molecules, and its desorptions mostly of weakly bound ones, near 200 K. The 55 free-energy barriers to desorption from metals were 22% off, mostly too high, which passes, but is no better than guessing one value for all (rev-vdW-DF2 was 30% off, mostly too low, and misses). Without Au and Ag r²SCAN+rVV10's error is 32%, which would miss. The 31 on bare oxides and graphite were 18% off, which passes (rev-vdW-DF2 was 29% off, and misses). The 20 prefactors of desorption were 1.5 decades off, mostly too high, which only just passes, but is no better than guessing one value for all. The 16 free-energy barriers to a first reaction on metals were 26% off, mostly too low, which misses (rev-vdW-DF2 was 26% off, mostly too low, and misses). The 14 free-energy barriers to a layer's decomposition on metals were 51% off, mostly too high, which misses, and is no better than guessing one value for all (rev-vdW-DF2 was 50% off, and misses). The worst was four times too high, in a perfect layer that left its fragments no free site, and 3 more layers gave no value. The 10 chances that a precursor reacts at a collision were 4.2 decades off, too high in 8, which misses, and is no better than guessing one value for all (rev-vdW-DF2 was 4.0 decades off, too high in 8, and misses). About half of those references are our estimates from the dose that saturates a face, whereas the calculation is for its best site. The 12 chances that H₂ or CH₄ reacts at a collision with a metal were 1.6 decades off, too high in 12, which passes (rev-vdW-DF2 was 1.0 decades off, too high in 10, and passes). The 43 full layers' densities were 27% off, which misses. On metals the outcome was right for 42 of 43 molecules that react on heating, and 18 of 27 that leave whole, which misses. Another 5 of its slowest cases hadn't ended. No rate was checked for a precursor of Mo, Ru or Hf, on a native oxide, or for any precursor on a layer. The SiO₂ slab isn't in its lowest form. The values here count from the slab as it was prepared, unless they say otherwise.", "definitions": "Energies are electronic ones, in eV, with no zero-point term. A binding energy, a top and a reaction energy count from the surface and the molecule apart, and are negative where they lie lower. A reaction's top is its highest saddle, or what stands in for one, and its products may lie higher still. Its barrier is that top above the whole molecule's bound state, as it's given. No barrier was searched between that state and the gas or a path's start, so the desorption barrier is taken as the binding's size. A reaction's values are those of the site where its path was followed, and its product may lie lower at another. A table of the fastest reaction's rates takes each method's own fastest at each temperature. But on a layer each reaction's way in from the gas was followed too, and gives the top where it's the harder step. A layer's loss counts from the intact layer, with any co-reactant apart. It's that of one of the better-held molecules, so a weaker one may go sooner, and the last ones later. A method that has no value for it is given r²SCAN+rVV10's in the fates. Those and the uptakes are a freshly dosed layer's, before any co-reactant. A star marks what is bound to the surface, and ·H a molecule or ligand that has taken up a hydrogen.", "rates": {"about": "Rates are by transition-state theory, from each named method's energies on r²SCAN+rVV10's structures, with a value for each temperature. The spread is the range of the methods' logarithms. rev-vdW-DF2 and optB88-vdW are close kin, so their agreement shows little. Gases are ideal, with their translation, rigid rotation, symmetry number and spin. Calculated vibrations are r²SCAN+rVV10's harmonic ones, of the whole molecule and of the surface's light atoms that it engages. A small imaginary one counts as real, and any under 50 cm⁻¹ is raised to that. Vibrations from the clean face are r²SCAN+rVV10's harmonic ones for the same sort of state without the inhibitor, so they leave out any entropy that crowding takes. Estimated vibrations come from a rule of ours, which turns a gas's rigid motions into soft vibrations and is fitted to calculated ones, so their prefactors are only typical ones. On 919 calculated states, most of them outside that fit, it misses the free energy's thermal part by 12% on average (about 13-fold in a rate at 280 °C), and by far more with bulky ligands, so it's shifted to match a like calculated state where there is one. Every site is taken to cover 0.2 nm², to match the calculated one, to ignore its neighbours and to trap each molecule that strikes it while it's empty. Desorption follows from that by detailed balance. “At once” marks a constant over kT/h, about 10¹³ s⁻¹, where this theory fails and no spread is given. A reaction's rate is how fast an unreacted site is converted for good, if that were its only reaction. A product can fall back until its by-product leaves, or until a further step uses it up, which is assumed to take a second. Only the time that a site spends unreacted is counted, so a rate can exceed that step's. A reaction with no barrier, whose product lies below the bound molecule, is taken straight from the gas, with no wait as that molecule, so its rate is an upper limit. A layer's group that leaves as a molecule counts as lost only once it's in the gas. An H atom that splits off an arriving molecule on a metal is assumed not to return. The rate includes the wait for a molecule, so it can't exceed the collisions, and methods that all reach that limit may still differ on the barrier. Tunnelling, other conformers and a weakly bound molecule's free gliding are left out, so the spread isn't the whole error. These are single steps on an ideal face, and not rates of growth.", "celsius": [250, 400, 550], "pressures_Pa": {"precursor": 10, "inhibitor": 100, "co-reactant": 100}}, "surfaces": {"Mo(110)": {"is": "bare Mo(110)", "work_function_eV": {"r²SCAN+rVV10": 4.74}}, "SiO₂": {"is": "amorphous SiO₂ with 4.1 OH per nm²", "note": "This is one patch of 1.5 nm² of one glass, whose sites differ from each other and from other patches'. It has strained small rings, and hollows about 5 Å deep.", "slab's_band_edges_from_the_vacuum_eV": {"r²SCAN+rVV10": {"highest_filled": -8.15, "lowest_empty": -1.93}, "HSE06-D3(BJ)": {"highest_filled": -9.09, "lowest_empty": -1.75}}}}, "precursor_on_the_clean_surfaces": {"Mo(110)": {"doubts": ["Some of these results are doubtful; see the notes after them."], "whole_molecule": {"held_by": "4 bonds between its Mo and the face's Mo and 8 bonds between its Cl and the face's Mo", "shortest_distances_Å": {"its Mo to the face's Mo": 2.58, "its Cl to the face's Mo": 2.41}, "its_most_stretched_bond": "Mo–Cl, by 16%", "bader_charge_of_the_bound_molecule_e": -1.8, "binding_energy_eV": {"r²SCAN+rVV10": -6.78, "rev-vdW-DF2": -6.31, "optB88-vdW": -6.23, "spread": "0.55 eV (8%)"}, "vibrations": "calculated", "desorption": {"log10_prefactor_per_second_at_400_C": 17.4, "log10_rate_constant_per_second": {"r²SCAN+rVV10": [-46.6, -32.3, -23.3], "rev-vdW-DF2": [-42.0, -28.8, -20.4], "optB88-vdW": [-41.3, -28.2, -19.9], "spread": [5.3, 4.1, 3.4]}}}, "fastest_reaction_by_r²SCAN+rVV10_at_400_C": {"equation": "MoCl₅ → MoCl₄* + Cl*", "doubts": ["Some of these results are doubtful; see the notes after them."], "sort": "scission of its Mo–Cl bond", "bader_charge_of_the_gas's_atoms_at_its_end_e": -2.19, "reaction_energy_eV": {"r²SCAN+rVV10": -7.56, "rev-vdW-DF2": -6.98, "optB88-vdW": -6.85, "spread": "0.71 eV (9%)"}, "vibrations": "calculated", "notes_on_the_results": {"doubts": ["No barrier was found on the path to its product, so its rate is an upper limit."]}}, "notes_on_the_results": {"doubts": ["The search for poses also met a reacted state (MoCl₅ → MoCl₃* + Cl* + Cl*) at about -7.7 eV in r²SCAN+rVV10, below the bound molecule and every product on the surface that is given. No path to it is given, so the molecule may be held more firmly than these values and rates suggest."]}}, "SiO₂": {"whole_molecule": {"held_by": "1 bond between its Mo and the face's O and 1 hydrogen bond between its Cl and the face's H", "shortest_distances_Å": {"its Mo to the face's O": 2.28, "its Cl to the face's H": 2.11}, "bader_charge_of_the_bound_molecule_e": -0.04, "binding_energy_eV": {"r²SCAN+rVV10": -1.08, "rev-vdW-DF2": -0.9, "optB88-vdW": -1.18, "HSE06-D3(BJ)": -1.15, "spread": "0.28 eV (26%)"}, "vibrations": "calculated", "desorption": {"log10_prefactor_per_second_at_400_C": 17.6, "log10_rate_constant_per_second": {"r²SCAN+rVV10": [8.3, 10.4, 11.7], "rev-vdW-DF2": [10.0, 11.7, 12.8], "optB88-vdW": [7.4, 9.7, 11.1], "HSE06-D3(BJ)": [7.6, 9.9, 11.3], "spread": [2.6, 2.0, 1.7]}}}, "fastest_reaction_by_r²SCAN+rVV10_at_400_C": {"equation": "O–H* + MoCl₅ → O–MoCl₄* + HCl", "doubts": ["Some of these results are doubtful; see the notes after them."], "sort": "exchange of its Cl with the face's O–H", "lengths_at_its_top_Å": {"O–H, parting": 1.83, "H–Cl, forming": 1.31, "Mo–O, forming": 1.96}, "reaction_energy_with_the_by_product_in_the_gas_eV": {"r²SCAN+rVV10": -0.2, "rev-vdW-DF2": -0.15, "optB88-vdW": -0.4, "HSE06-D3(BJ)": -0.35, "spread": "0.25 eV (125%)"}, "the_same_with_the_product_settled_to_a_lower_form_which_the_rates_do_not_use_eV": {"r²SCAN+rVV10": -0.67, "rev-vdW-DF2": -0.5, "optB88-vdW": -0.65, "HSE06-D3(BJ)": -0.72, "spread": "0.22 eV (33%)"}, "desorption_barrier_of_the_by_product_eV": {"r²SCAN+rVV10": 0.34, "rev-vdW-DF2": 0.31, "optB88-vdW": 0.4, "HSE06-D3(BJ)": 0.37, "spread": "0.09 eV (26%)"}, "vibrations": "calculated", "log10_prefactor_per_second_at_400_C": 13.3, "notes_on_the_results": {"doubts": ["Another proposed path, which might be lower, came to nothing in DFT."]}}, "other_reactions": [{"equation": "MoCl₅ → MoCl₄* + Cl*", "no_result": "DFT followed it, but its top, its product or its rate was unsound, so its values are left out. As calculated it wasn't clearly faster than those that are given, though it might be."}]}}, "inhibitor_on_the_clean_surfaces": {"Mo(110)": {"cell": "1.54 nm², 88 atoms before the gas, 3×3 k-points and 540 eV", "doubts": ["Some of these results are doubtful; see the notes after them."], "whole_molecule": {"held_by": "3 bonds between its O and the face's Mo", "shortest_distances_Å": {"its O to the face's Mo": 2.22}, "its_most_stretched_bond": "P–O, by 5%", "bader_charge_of_the_bound_molecule_e": -0.27, "binding_energy_eV": {"r²SCAN+rVV10": -2.49, "rev-vdW-DF2": -2.13, "optB88-vdW": -2.28, "spread": "0.36 eV (14%)"}, "vibrations": "calculated", "desorption": {"log10_prefactor_per_second_at_400_C": 20.3, "log10_rate_constant_per_second": {"r²SCAN+rVV10": [-3.8, 1.6, 5.0], "rev-vdW-DF2": [-0.3, 4.3, 7.2], "optB88-vdW": [-1.8, 6.3]}}}, "fastest_reaction_by_r²SCAN+rVV10_at_400_C": {"equation": "OctPO₃H₂ → C₈H₁₈O₃P* + H*, by O–H scission", "doubts": ["Some of these results are doubtful; see the notes after them."], "sort": "scission of its O–H bond", "lengths_at_its_top_Å": {"O–H, parting": 1.22}, "bader_charge_of_the_gas's_atoms_at_its_end_e": -1.33, "reaction_energy_eV": {"r²SCAN+rVV10": -4.24, "rev-vdW-DF2": -3.74, "optB88-vdW": -3.92, "spread": "0.50 eV (12%)"}, "vibrations": "calculated", "log10_prefactor_per_second_at_400_C": 13.0, "notes_on_the_results": {"doubts": ["On its path the molecule comes near its periodic image, so the values include that contact.", "Its reaction energy is that of a lower form of the product, to which no way was calculated."]}}, "other_reactions": [{"equation": "OctPO₃H₂ → C₈H₁₈O₃P* + H*, by C–H scission", "r²SCAN+rVV10": {"reaction_energy_eV": -3.12}}], "notes_on_the_results": {"doubts": ["The bound molecule comes within 2.9 Å of its periodic image, so its energy includes that contact."]}}, "SiO₂": {"cell": "2.90 nm², 202 atoms before the gas, 1×1 k-points and 540 eV", "whole_molecule": {"held_by": "2 hydrogen bonds between its O and the face's H and 2 hydrogen bonds between its H and the face's O", "shortest_distances_Å": {"its O to the face's H": 1.68, "its H to the face's O": 1.87}, "bader_charge_of_the_bound_molecule_e": 0.05, "binding_energy_eV": {"r²SCAN+rVV10": -1.79, "rev-vdW-DF2": -1.69, "optB88-vdW": -2.03, "HSE06-D3(BJ)": -1.92, "ωB97M-V": -1.79, "spread": "0.34 eV (19%)"}, "vibrations": "calculated", "desorption": {"log10_prefactor_per_second_at_400_C": 21.1, "log10_rate_constant_per_second": {"r²SCAN+rVV10": [4.8, 8.4, 10.7], "rev-vdW-DF2": [5.8, 9.2, 11.4], "optB88-vdW": [2.5, 6.7, 9.3], "HSE06-D3(BJ)": [3.6, 7.5, 10.0], "ωB97M-V": [4.9, 8.5, 10.8], "spread": [3.3, 2.5, 2.1]}}}, "fastest_reaction_by_r²SCAN+rVV10_at_400_C": {"equation": "OH* + OctPO₃H₂ → C₈H₁₈O₃P* + H₂O", "sort": "condensation of its O–H with the face's O–H group", "lengths_at_its_top_Å": {"O–H, parting": 1.23, "Si–O, parting": 1.77, "H–O, forming": 1.17, "Si–O, forming": 1.81}, "reaction_energy_with_the_by_product_in_the_gas_eV": {"r²SCAN+rVV10": -1.22, "rev-vdW-DF2": -1.11, "optB88-vdW": -1.35, "HSE06-D3(BJ)": -1.31, "ωB97M-V": -1.23, "spread": "0.24 eV (20%)"}, "desorption_barrier_of_the_by_product_eV": {"r²SCAN+rVV10": 0.29, "rev-vdW-DF2": 0.12, "optB88-vdW": 0.2, "HSE06-D3(BJ)": 0.09, "ωB97M-V": 0.27, "spread": "0.20 eV (69%)"}, "vibrations": "calculated and estimated", "log10_prefactor_per_second_at_400_C": 11.8}, "other_reactions": [{"equation": "OctPO₃H₂ → C₈H₁₈O₃P* + H*, by O–H scission, opening one of the face's Si–O bonds", "r²SCAN+rVV10": {"reaction_energy_eV": -1.97}, "notes_on_the_results": {"doubts": ["At 400 °C its product mostly falls back.", "A path with a saddle 0.17 eV lower was passed over, for its poorer product or its other stages."]}}]}}, "inhibitor_layers": {"Mo(110)": {"form": "a layer of PC₈H₁₈O₃ from OctPO₃H₂, held by O–Mo bonds (OctPO₃H₂ → PC₈H₁₈O₃* + ½ H₂)", "molecules_in_the_cell": 9, "molecules_per_nm2": 5.9, "height_Å": 13.7, "bonds_to_the_face": {"O–Mo": {"for_each_molecule": 2.8, "mean_Å": 2.26}}, "share_of_the_face_hidden_from_above": 1.0, "widest_opening_from_above_Å": 0.0, "widest_opening_with_one_missing_Å": 0.3, "energy_of_adding_the_first_eV": {"r²SCAN+rVV10": -3.55, "optB88-vdW": -3.41}, "loss_by_heat": {"equation": "C₈H₁₈O₃P* → C₈H₁₈O₂P* + O*", "doubts": ["An acid's layer on a metal may also decompose by C–H scission, which wasn't searched, and so may go far sooner than this.", "Some of these results are doubtful; see the notes after them."], "reaction_energy_eV": {"r²SCAN+rVV10": 0.45, "rev-vdW-DF2": 0.35, "optB88-vdW": 0.42, "spread": "0.10 eV (22%)"}, "vibrations": "calculated and estimated", "log10_rate_of_crossing_its_top_per_molecule_per_second": {"r²SCAN+rVV10": [-1.5, 1.8, 4.0], "rev-vdW-DF2": [-0.7, 2.5, 4.5], "optB88-vdW": [-1.7, 1.7, 3.9], "spread": [1.0, 0.8, 0.6]}, "notes_on_the_results": {"doubts": ["By r²SCAN+rVV10 at 400 °C its product mostly falls back, so its rate of crossing is an upper limit on its decomposing by this path.", "In C₈H₁₈O₃P* → C₈H₁₈O₂P* + O* nothing was followed to the gas. Its products lie where the path ended, which may be far above their lowest places. So the molecule may decompose nearly as fast as it crosses that top."]}}, "loss_by_H₂": {"equation": "C₈H₁₈O₃P* + H₂ → OctPO₃H₂ + H*", "doubts": ["Some of these results are doubtful; see the notes after them."], "reaction_energy_with_the_by_product_in_the_gas_eV": {"r²SCAN+rVV10": 1.68, "rev-vdW-DF2": 1.16, "optB88-vdW": 1.8, "spread": "0.64 eV (38%)"}, "the_same_with_the_product_settled_to_a_lower_form_which_the_rates_do_not_use_eV": {"r²SCAN+rVV10": 1.52, "rev-vdW-DF2": 1.0, "optB88-vdW": 1.65, "spread": "0.65 eV (43%)"}, "vibrations": "calculated", "log10_rate_per_molecule_per_second": {"r²SCAN+rVV10": [-7.5, -5.0, -3.3], "rev-vdW-DF2": [-8.2, -5.5, -3.7], "optB88-vdW": [-9.1, -6.2, -4.3], "spread": [1.6, 1.2, 1.0]}, "notes_on_the_results": {"doubts": ["This is of H₂'s binding. No bound state of the whole molecule was found.", "The layer is crowded, in that its weakest molecule gains 1.6 eV less than a lone one in r²SCAN+rVV10. Any one molecule's loss can relieve that, so a fast loss may only thin the layer."]}}}, "SiO₂": {"form": "a layer of PC₈H₁₈O₃ from OctPO₃H₂, held by O–Si bonds, in place of some of the face's OH (OctPO₃H₂ + OH* → PC₈H₁₈O₃* + H₂O)", "molecules_in_the_cell": 6, "molecules_per_nm2": 4.1, "height_Å": 9.7, "bonds_to_the_face": {"O–Si": {"for_each_molecule": 1.2, "mean_Å": 1.67}}, "share_of_the_face_hidden_from_above": 1.0, "widest_opening_from_above_Å": 0.2, "widest_opening_with_one_missing_Å": 0.7, "energy_of_adding_the_first_eV": {"r²SCAN+rVV10": -1.18, "rev-vdW-DF2": -1.12, "optB88-vdW": -1.49, "HSE06-D3(BJ)": -1.34, "ωB97M-V": -1.28, "spread": "0.37 eV (31%)"}, "loss_by_H₂": {"equation": "C₈H₁₈O₃P* + H₂ → OctPO₃H₂ + H* (one of its paths)", "doubts": ["Some of these results are doubtful; see the notes after them."], "reaction_energy_with_the_by_product_in_the_gas_eV": {"r²SCAN+rVV10": 2.44, "rev-vdW-DF2": 1.98, "optB88-vdW": 2.52, "HSE06-D3(BJ)": 2.2, "ωB97M-V": 2.55, "spread": "0.57 eV (23%)"}, "vibrations": "calculated and estimated", "log10_rate_per_molecule_per_second": {"r²SCAN+rVV10": [-11.0, -6.8, -4.7], "rev-vdW-DF2": [-7.8, -5.1, -3.4], "optB88-vdW": [-11.7, -6.3, -3.9], "HSE06-D3(BJ)": [-9.0, -5.8, -4.0], "ωB97M-V": [-12.2, -8.0, -5.8], "spread": [4.4, 2.9, 2.4]}, "notes_on_the_results": {"doubts": ["The layer is crowded, in that its weakest molecule gains 0.4 eV less than a lone one in r²SCAN+rVV10. Any one molecule's loss can relieve that, so a fast loss may only thin the layer."]}}}}, "precursor_on_a_full_layer": {"Mo(110)": {"note": "These take the layer as given, though r²SCAN+rVV10 doesn't show it to stay at 400 or 550 °C.", "cell": "1.54 nm², with 358 atoms in the slab and its layer, 2×2 k-points and a cutoff of 540 eV", "doubts": ["Some of these results are doubtful; see the notes after them."], "whole_molecule": {"held_by": "the charge that it has traded with the surface, with no bond or hydrogen bond, going by distances", "shortest_distances_Å": {"its Mo to an inhibitor's H": 2.87}, "height_of_its_Mo_above_the_undisturbed_layer's_highest_heavy_atom_Å": 3.0, "bader_charge_of_the_bound_molecule_e": -0.47, "binding_energy_eV": {"r²SCAN+rVV10": -1.26, "rev-vdW-DF2": -1.05, "optB88-vdW": -1.25, "spread": "0.21 eV (17%)"}, "vibrations": "estimated", "desorption": {"log10_prefactor_per_second_at_400_C": 16.8, "log10_rate_constant_per_second": {"r²SCAN+rVV10": [6.1, 8.5, 10.0], "rev-vdW-DF2": [8.1, 10.1, 11.3], "optB88-vdW": [6.2, 8.6, 10.1], "spread": [2.0, 1.6, 1.3]}}}, "notes_on_the_results": {"doubts": ["The bound precursor is partly or wholly an ion, with no bond to the face or the layer. Such ions repel, so this binding holds only for about one to a cell, and doesn't show that they would fill the sites. No hybrid checked that transfer of charge, which semilocal functionals tend to overstate."]}}, "SiO₂": {"doubts": ["Some of these results are doubtful; see the notes after them."], "not_searched": ["The layer leaves no site for exchange of its Cl with the face's O–H.", "The clean face's reaction MoCl₅ → MoCl₄* + Cl* wasn't searched here."], "whole_molecule": {"held_by": "no bond or hydrogen bond, going by distances", "shortest_distances_Å": {"its Cl to an inhibitor's H": 2.91}, "height_of_its_Mo_above_the_undisturbed_layer's_highest_heavy_atom_Å": 0.4, "bader_charge_of_the_bound_molecule_e": -0.01, "binding_energy_eV": {"r²SCAN+rVV10": -0.56, "rev-vdW-DF2": -0.5, "optB88-vdW": -0.74, "HSE06-D3(BJ)": -0.64, "spread": "0.24 eV (43%)"}, "vibrations": "estimated", "desorption": {"log10_rate_constant_per_second": {"r²SCAN+rVV10": [12.5, "at once", "at once"], "rev-vdW-DF2": ["at once", "at once", "at once"], "optB88-vdW": [10.8, 12.1, 12.9], "HSE06-D3(BJ)": [11.7, 12.8, "at once"]}}}, "fastest_reaction_by_r²SCAN+rVV10_at_400_C": {"equation": "[C₈H₁₇O₃P]H* + MoCl₅ → [C₈H₁₇O₃P]MoCl₄* + HCl, where the inhibitor's group is in square brackets", "sort": "an attack at the inhibitor's own O–H", "reaction_energy_with_the_by_product_in_the_gas_eV": {"r²SCAN+rVV10": -0.07, "rev-vdW-DF2": 0.14, "optB88-vdW": -0.18, "HSE06-D3(BJ)": -0.21, "spread": "0.35 eV"}, "vibrations": "estimated", "notes_on_the_results": {"doubts": ["Its energy rises all the way to its products, with no transition state."]}}, "notes_on_the_results": {"doubts": ["D3's coefficients for Mo switch near these structures, by a step of about 0.11 eV for each such atom, so HSE06-D3(BJ)'s values are less sure."]}}}, "precursor_on_a_layer_with_one_molecule_missing": {"Mo(110)": {"note": "These take the layer as given, though r²SCAN+rVV10 doesn't show it to stay at 400 or 550 °C.", "cell": "1.54 nm², with 328 atoms in the slab and its layer, 2×2 k-points and a cutoff of 540 eV", "doubts": ["Some of these results are doubtful; see the notes after them."], "whole_molecule": {"held_by": "the charge that it has traded with the surface, with no bond or hydrogen bond, going by distances", "shortest_distances_Å": {"its Cl to an inhibitor's H": 2.57}, "height_of_its_Mo_above_the_undisturbed_layer's_highest_heavy_atom_Å": 1.5, "bader_charge_of_the_bound_molecule_e": -0.54, "binding_energy_eV": {"r²SCAN+rVV10": -1.61, "rev-vdW-DF2": -1.38, "optB88-vdW": -1.65, "spread": "0.27 eV (17%)"}, "vibrations": "estimated", "desorption": {"log10_prefactor_per_second_at_400_C": 16.8, "log10_rate_constant_per_second": {"r²SCAN+rVV10": [2.7, 5.9, 7.8], "rev-vdW-DF2": [4.9, 7.6, 9.3], "optB88-vdW": [2.3, 5.6, 7.6], "spread": [2.6, 2.0, 1.7]}}}, "notes_on_the_results": {"doubts": ["The bound precursor is partly or wholly an ion, with no bond to the face or the layer. Such ions repel, so this binding holds only for about one to a cell, and doesn't show that they would fill the sites. No hybrid checked that transfer of charge, which semilocal functionals tend to overstate.", "The search met a form of the layer that lies 0.57 eV below the one that it was given, and its energies count from that."]}}, "SiO₂": {"doubts": ["Some of these results are doubtful; see the notes after them."], "not_searched": ["The clean face's reaction MoCl₅ → MoCl₄* + Cl* wasn't searched here."], "whole_molecule": {"held_by": "no bond or hydrogen bond, going by distances", "shortest_distances_Å": {"its Cl to an inhibitor's H": 2.7}, "height_of_its_Mo_above_the_undisturbed_layer's_highest_heavy_atom_Å": -0.7, "bader_charge_of_the_bound_molecule_e": -0.01, "binding_energy_eV": {"r²SCAN+rVV10": -0.77, "rev-vdW-DF2": -0.76, "optB88-vdW": -0.92, "HSE06-D3(BJ)": -0.87, "spread": "0.16 eV (21%)"}, "vibrations": "estimated", "desorption": {"log10_prefactor_per_second_at_400_C": 16.5, "log10_rate_constant_per_second": {"r²SCAN+rVV10": [10.5, 11.8, 12.7], "rev-vdW-DF2": [10.6, 12.0, 12.8], "optB88-vdW": [9.0, 10.7, 11.8], "HSE06-D3(BJ)": [9.5, 11.1, 12.1], "spread": [1.6, 1.3, 1.0]}}}, "notes_on_the_results": {"doubts": ["The search met a form of the layer that lies 0.26 eV below the one that it was given, and its energies count from that.", "D3's coefficients for Mo switch near these structures, by a step of about 0.11 eV for each such atom, so HSE06-D3(BJ)'s values are less sure."]}}}, "comparison": {"about": "These are calculated steps on ideal slabs, and no forecast of whether or where a film grows, even where the methods agree. A rule that we built on such steps called 22 of 50 published cases of selective deposition rightly (44%), where always saying “no selectivity” gets 25. What follows comes from the same states as the rates above. The precursor's uptake is how often an empty site gains it for at least a second. Where the bound molecule stays that long, every collision is assumed to count, less any that a calculated saddle before that state turns back. Otherwise it's the collisions times the chance of its likeliest reaction that leaves its central atom there. It has a range where a product can fall back or carry that atom off, or where the whole molecule, if it ignored its neighbours, would fill most sites but leaves within a second, as the further step that uses that state up takes a second or no time. Where r²SCAN+rVV10 has a by-product leave within that second, its calculated exit is the further step, and gives no range. By our own criterion the inhibitor stays where a lone molecule takes the layer's form within 100 s at 100 Pa, and then can't return to the gas within a second. A form that loses an H to a metal, or an acidic one to a bare metallic nitride's N or a metal's adsorbed O (whose hop to the metal is assumed), stays instead unless it's over 0.2 eV uphill in free energy, with that H adsorbed or gone as H₂ at 0.1 Pa, and always where we lack the H's energy. The layer is then taken to be complete, unless heat removes one of its molecules, or takes one over the top of a scission on a metal (other than a β hydrogen's), within a second, which may only thin it, and the precursor then has no rate. Nor has it where a form that wouldn't last crosses such a top, or loses one of two fragments other than H, sooner than it returns to the gas. Otherwise, where no form stays the surface is taken to be clean, though a few molecules may still break there, and where only another form does, whose layer wasn't calculated, the precursor has no rate. A layer is full by our own cut-off on what a further molecule gains, and a missing molecule's site is as it was before the inhibitor came. Further bonds, cross-links and reactions of a molecule's leftover ligands are left out, and only a few sorts of loss were searched. A form that has given off a by-product is assumed not to return, though on a hydroxylated oxide it might, by taking a neighbouring OH's proton.", "the_inhibitor's_fate": {"Mo(110)": {"note": "These leave out a possible way of decomposing, which wasn't searched.", "r²SCAN+rVV10": ["stays", "thins or decomposes", "thins or decomposes"], "rev-vdW-DF2": ["stays", "thins or decomposes", "thins or decomposes"], "optB88-vdW": ["stays", "thins or decomposes", "thins or decomposes"]}, "SiO₂": {"note": "These leave out its decomposition, which has no calculated rate.", "r²SCAN+rVV10": ["stays", "stays", "stays"], "rev-vdW-DF2": ["stays", "stays", "stays but may not fill its layer"], "optB88-vdW": ["stays", "stays", "stays"], "HSE06-D3(BJ)": ["stays", "stays", "stays"], "ωB97M-V": ["stays", "stays", "stays"]}}, "log10_of_the_precursor's_uptake_on_Mo(110)_over_that_on_SiO₂": {"without the inhibitor": {"r²SCAN+rVV10": [1.0, 1.8, 2.2], "rev-vdW-DF2": [2.0, 2.5, 2.8], "optB88-vdW": [0.0, 0.4, 1.0], "spread": [2.0, 2.1, 1.8]}}, "at_400_C": {"the inhibitor": "By r²SCAN+rVV10, on Mo(110) the inhibitor thins or decomposes, and on SiO₂ it stays. On Mo(110) heat breaks up a better-held molecule of the layer in very roughly 10^-2 s (C₈H₁₈O₃P* → C₈H₁₈O₂P* + O*, +0.5 eV), though its fragments may rejoin. What that leaves can differ from the calculated gap. On SiO₂ no rate is given for the layer's loss by heat.", "without the inhibitor": "By r²SCAN+rVV10, on Mo(110) the precursor binds by 6.8 eV and stays, and is assumed to be taken up at every collision, which is an upper limit, as any barrier on its way in is left out. On SiO₂ the precursor is taken up by reacting (O–H* + MoCl₅ → O–MoCl₄* + HCl), at about 10^2 s⁻¹. On SiO₂ that reaction may have an easier way than the one that is given, so the rate may be too low. Its calculated uptake is at least tenfold faster on Mo(110) by r²SCAN+rVV10 and rev-vdW-DF2, but within tenfold on the two by optB88-vdW. It's over 1 s⁻¹ on both by all 3 methods."}}, "run_times": {"about": "Measured hours of all the calculations that this pair draws on, most of which other records share. A card is a GPU.", "programs": ["dft", "dft", "PET-MAD-S 1.6.0", "dft-python", "simple-dftd3 1.7"], "r²SCAN+rVV10": {"core_hours": 4185.81}, "rev-vdW-DF2": {"core_hours": 340.56}, "optB88-vdW": {"core_hours": 342.92}, "HSE06-D3(BJ)": {"core_hours": 182.38, "card_hours": 0.07}, "ωB97M-V": {"core_hours": 288.34, "card_hours": 0.03}, "searches, and other runs": {"core_hours": 1776.8, "card_hours": 0.35}}}